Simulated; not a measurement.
{"material": "amorphous B₃₉Al₃₅Si₂₆ oxide", "family": "silicate glasses and oxynitrides", "design": {"base": "Si", "second": "Al", "second_percent": 35, "third": "B", "third_percent": 39, "fourth": null, "fourth_percent": 0, "nitrogen": 0}, "nominal_atomic_percent": {"Al": 13.31, "B": 14.83, "O": 61.98, "Si": 9.89}, "method": "One cell of this glass, which learned potentials quenched from the melt and DFT then relaxed. One cell's values scatter about the glass's. Springs kept the hot anions from pairing. So fast a quench leaves more disorder than a real glass has, and the composition may really crystallise or unmix. VASP then calculated the cells in r²SCAN+rVV10 at one k-point, without spin. A cell counts as relaxed if no force is over 0.15 eV/Å. A learned potential proposes how the ions follow a strain or a field, and directions in which it slides are pinned. That can leave one cell's modulus a fifth too high. The moduli are Voigt's averages, an upper bound. Neighbours are counted within 1.32 times the cation's usual distance to its three nearest anions, and their means are over the cations. The mean bond length averages each kind of bond's median. The formation energy is from the elements' crystals and molecules, whose runs had their own cutoff and k-meshes, with no correction. The electrons' responses are plain r²SCAN's. The spectrum is of independent electrons on a finer mesh, with the empty bands raised by HSE06's shift. Tauc's line is fitted where α is 30,000 to 200,000 per cm, and no gap is given where it ends well below the cells' lowest transitions. The index is at 633 nm, from ε∞ in a finite field, with that spectrum's dispersion.", "check_against_measurements": {"summary": "Against measurements on dense films and bulk glasses of oxides and oxynitrides, this method's mean error, and its root-mean-square error in a change, were: density 1% low and 5% (45 cases); Young's modulus 18% low and 21% (29 cases); index 1% high and 3% (34 cases); dielectric constant κ 3% low and 37% (76 cases); Tauc gap 13% low and 23% (31 cases, and 1 with no value). Over amorphous materials of all sorts, they were 1% high and 2% for 50 bond lengths, and 1% high and 13% for 53 coordination numbers. No formation energy or thermal conductivity was compared.", "properties": {"density": {"bar": "met", "least_change_taken_as_resolved": "12%"}, "Young's modulus": {"bar": "missed, with an error in a change of 21% (23% among films), against a bar of 11% and 64% for predicting no change", "least_change_taken_as_resolved": "26%"}, "refractive index": {"bar": "missed, with an error in a change of 4.1% among films, against a bar of 3.5% and 19% for predicting no change", "least_change_taken_as_resolved": "7%"}, "dielectric constant κ": {"bar": "missed, with an error in a change of 37% (45% among films), against a bar of 15% and 90% for predicting no change", "least_change_taken_as_resolved": "57%"}, "Tauc gap": {"bar": "missed, with an error in a change of 23%, against a bar of 9% and 39% for predicting no change", "least_change_taken_as_resolved": "26%"}, "mean bond length": {"bar": "missed, with an error in a change of 2.7% among films, against a bar of 2% and 22% for predicting no change", "least_change_taken_as_resolved": "4%"}, "mean coordination number": {"bar": "missed, with an error in a change of 13% (15% among films), against a bar of 10% and 69% for predicting no change", "least_change_taken_as_resolved": "17%"}}}, "atoms_in_the_cell": {"Al": 13, "B": 15, "O": 62, "Si": 10}, "density_g_per_cm3": 2.204, "youngs_modulus_gpa": 63.861, "mean_coordination": 3.658, "mean_bond_length_angstrom": 1.587, "formation_energy_ev_per_atom": -2.853, "static_dielectric_constant": 4.382, "refractive_index": 1.498, "tauc_gap_ev": 6.951, "bulk_modulus_gpa": 50.31, "shear_modulus_gpa": 24.782, "electronic_dielectric_constant": 2.219, "hse06_gap_between_levels_at_gamma_ev": 5.965, "failures": [], "structure_from_the_learned_potential": {"cubic_cell_side_angstrom": 11.023, "positions_angstrom": {"Al": [[0.764, 1.477, 1.927], [6.23, 7.067, 0.484], [8.946, 0.595, 10.065], [8.315, 6.145, 5.591], [10.846, 3.951, 2.655], [2.546, 7.701, 6.239], [2.201, 5.675, 3.532], [6.85, 6.302, 3.41], [8.721, 8.744, 10.456], [8.574, 2.019, 1.638], [7.721, 9.039, 5.042], [2.383, 4.974, 10.47], [0.146, 4.486, 8.001]], "B": [[7.032, 0.049, 2.992], [2.676, 5.592, 8.292], [1.428, 0.069, 4.509], [2.78, 10.704, 6.551], [6.876, 2.191, 6.026], [1.829, 7.073, 1.108], [5.603, 8.096, 6.792], [4.963, 1.406, 10.059], [2.96, 0.432, 8.938], [10.415, 9.973, 8.565], [0.841, 0.22, 10.188], [10.947, 4.156, 5.106], [4.965, 5.561, 9.383], [10.796, 6.702, 6.591], [4.374, 6.9, 4.751]], "O": [[7.841, 3.346, 2.486], [0.864, 0.74, 0.379], [9.285, 7.405, 0.391], [9.83, 3.658, 4.32], [8.091, 0.574, 2.36], [5.364, 4.908, 8.276], [7.65, 2.251, 4.904], [5.76, 0.597, 2.815], [3.647, 1.949, 2.085], [8.66, 4.87, 10.926], [7.756, 7.368, 4.446], [5.091, 7.985, 1.39], [6.572, 0.983, 6.573], [0.581, 10.027, 4.764], [2.967, 6.803, 4.679], [9.311, 9.107, 5.708], [8.489, 10.329, 0.024], [1.597, 6.792, 2.398], [3.872, 10.412, 1.418], [3.308, 0.38, 7.633], [3.364, 4.529, 2.95], [4.454, 9.172, 10.214], [7.706, 3.748, 8.829], [0.612, 7.831, 6.218], [9.955, 5.341, 2.094], [0.824, 4.644, 4.133], [2.785, 9.357, 6.552], [10.609, 0.055, 9.53], [5.777, 1.729, 9.015], [10.303, 3.618, 9.213], [5.652, 5.829, 10.474], [10.853, 6.187, 7.811], [1.387, 3.205, 1.93], [3.568, 5.865, 9.37], [1.847, 10.798, 9.396], [1.3, 0.735, 3.359], [6.936, 8.202, 10.243], [8.277, 0.875, 8.511], [9.652, 8.964, 8.961], [2.352, 0.422, 5.475], [1.811, 4.59, 8.763], [5.2, 6.451, 3.838], [10.238, 2.326, 2.09], [7.557, 5.728, 7.067], [10.027, 6.208, 5.589], [4.616, 7.518, 5.964], [1.436, 6.182, 0.141], [6.442, 3.361, 6.574], [6.266, 10.268, 8.643], [7.143, 10.022, 3.813], [0.011, 10.149, 7.377], [0.147, 3.853, 6.371], [3.632, 1.172, 9.871], [7.37, 6.323, 1.699], [6.619, 8.794, 6.363], [2.556, 6.259, 7.198], [2.504, 8.233, 0.732], [5.312, 7.9, 8.125], [8.72, 2.223, 10.842], [5.474, 1.271, 0.296], [3.32, 3.88, 0.334], [7.574, 4.954, 4.411]], "Si": [[8.873, 3.642, 9.92], [6.729, 0.717, 8.171], [6.812, 4.458, 7.698], [4.685, 0.781, 1.66], [3.952, 8.939, 0.746], [3.036, 3.421, 1.852], [8.965, 5.984, 1.03], [10.839, 9.333, 5.98], [5.753, 8.923, 9.301], [8.183, 3.491, 4.024]]}}, "structure_relaxed_by_dft": {"cubic_cell_side_angstrom": 11.04, "positions_angstrom": {"Al": [[0.758, 1.487, 1.922], [6.244, 7.072, 0.486], [8.94, 0.578, 10.081], [8.333, 6.185, 5.594], [10.863, 3.957, 2.658], [2.559, 7.702, 6.247], [2.194, 5.68, 3.546], [6.866, 6.308, 3.417], [8.709, 8.733, 10.451], [8.585, 2.045, 1.627], [7.741, 9.06, 5.06], [2.384, 4.987, 10.493], [0.145, 4.489, 8.02]], "B": [[7.049, 0.076, 3.008], [2.678, 5.605, 8.312], [1.421, 0.077, 4.513], [2.806, 10.707, 6.545], [6.884, 2.2, 6.038], [1.838, 7.097, 1.123], [5.611, 8.101, 6.8], [4.984, 1.409, 10.08], [2.981, 0.431, 8.938], [10.42, 9.975, 8.585], [0.843, 0.237, 10.195], [10.965, 4.155, 5.115], [4.983, 5.57, 9.405], [10.817, 6.713, 6.599], [4.387, 6.89, 4.758]], "O": [[7.853, 3.364, 2.486], [0.887, 0.771, 0.365], [9.279, 7.399, 0.369], [9.849, 3.655, 4.32], [8.082, 0.599, 2.323], [5.396, 4.942, 8.289], [7.655, 2.27, 4.907], [5.762, 0.604, 2.84], [3.652, 1.955, 2.098], [8.661, 4.852, 10.963], [7.759, 7.396, 4.438], [5.104, 7.995, 1.387], [6.58, 0.988, 6.584], [0.562, 10.063, 4.787], [2.975, 6.796, 4.691], [9.327, 9.089, 5.744], [8.459, 10.318, 11.038], [1.596, 6.8, 2.412], [3.896, 10.435, 1.421], [3.345, 0.355, 7.635], [3.352, 4.535, 2.957], [4.451, 9.183, 10.231], [7.727, 3.759, 8.84], [0.626, 7.844, 6.232], [9.981, 5.351, 2.092], [0.819, 4.654, 4.143], [2.807, 9.361, 6.536], [10.611, 0.033, 9.568], [5.808, 1.729, 9.041], [10.324, 3.623, 9.241], [5.659, 5.829, 10.51], [10.87, 6.191, 7.818], [1.381, 3.211, 1.937], [3.58, 5.855, 9.392], [1.837, 10.85, 9.376], [1.285, 0.739, 3.357], [6.93, 8.203, 10.251], [8.291, 0.858, 8.519], [9.65, 8.96, 8.965], [2.361, 0.419, 5.474], [1.796, 4.613, 8.792], [5.215, 6.43, 3.847], [10.25, 2.339, 2.079], [7.587, 5.748, 7.072], [10.045, 6.232, 5.59], [4.63, 7.515, 5.97], [1.457, 6.214, 0.14], [6.468, 3.371, 6.598], [6.258, 10.283, 8.652], [7.196, 10.098, 3.866], [0.007, 10.158, 7.4], [0.138, 3.864, 6.387], [3.655, 1.158, 9.882], [7.385, 6.325, 1.707], [6.632, 8.798, 6.37], [2.569, 6.276, 7.22], [2.51, 8.269, 0.768], [5.316, 7.911, 8.136], [8.73, 2.214, 10.85], [5.483, 1.284, 0.308], [3.31, 3.881, 0.336], [7.618, 4.98, 4.416]], "Si": [[8.885, 3.64, 9.939], [6.737, 0.709, 8.18], [6.837, 4.478, 7.709], [4.696, 0.79, 1.674], [3.964, 8.961, 0.752], [3.032, 3.424, 1.858], [8.973, 5.983, 1.034], [10.859, 9.339, 5.998], [5.749, 8.936, 9.315], [8.199, 3.505, 4.029]]}}, "run_times": ["melt and quench on the learned potential PET-MAD-S 1.6 (with VASP's single points, to correct its pressure), 6 runs (97 to 100 atoms): 5,752 to 6,289 s each on 4 vCPUs (AMD EPYC).", "r²SCAN+rVV10 relaxation in VASP, 6 runs (97 to 100 atoms): 186 to 2,782 s each on 16 vCPUs (AMD EPYC, Intel Xeon).", "r²SCAN response to a field in VASP, 4 runs (100 atoms): 625 to 1,537 s each on 16 vCPUs (AMD EPYC, Intel Xeon).", "r²SCAN response to a field in VASP (again, by damped steps, as the Born charges had missed their sum rule) (100 atoms): 1,757 s on 16 vCPUs (AMD EPYC).", "r²SCAN+rVV10 force constants in VASP, 4 runs (100 atoms): 413 to 682 s each on 16 vCPUs (AMD EPYC).", "r²SCAN+rVV10 elastic constants in VASP, 6 runs (97 to 100 atoms): 541 to 1,344 s each on 16 vCPUs (AMD EPYC, Intel Xeon).", "HSE06 levels in VASP, 4 runs (100 atoms): 74 to 182 s each on 16 vCPUs (AMD EPYC, Intel Xeon).", "r²SCAN optical spectrum in VASP, 4 runs (100 atoms): 329 to 672 s each on 16 vCPUs (AMD EPYC, Intel Xeon)."]}